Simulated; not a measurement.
{"formula": "BiSnBS4", "space_group": "P2_1", "property": "spontaneous polarisation and its reversal", "method": {"name": "r²SCAN+rVV10, by the Berry phase along a path from a relaxed non-polar structure, at 0 K", "program": "The DFT code, with our own scripts for that structure, the path, the branch and the barrier", "known_error": "In our tests on 22 ferroelectric phases, the polarisation at 0 K was typically 28% from the one measured at finite temperature and usually too high, by half or more in all five with barriers under 5 meV per atom. At worst it was 6.6 times the measured one in SrBi₂Ta₂O₉ and 3.5 times in Sn₂P₂S₆, or 1.9 and 2.3 times other published values, which we took up only after seeing those misses. No measurement tests the barrier or the field."}, "notes": ["The polarisation is the change from the reference, a non-polar structure halfway to the reversed crystal, on the one branch that the Berry phase follows over 6 points of a path from there to the crystal, which are interpolated and not relaxed. It is the charge that this route carries, and one that moves other atoms, or turns whole molecules, can give another size or the opposite sign.", "The reference was relaxed with its symmetry held, and is given with its own axes, origin and order of sites.", "The shifts of the crystal's sites run from the reference to the crystal, and are measured from the mean of the S atoms.", "The reference is the top of the path. Another route could be easier.", "The ideal field comes from the path's steepest slope of the energy against the polarisation, with the whole crystal turning over at once. Real crystals switch at far lower fields, by moving the walls between domains, if they don't break down first.", "Of five far references that were found, DFT was given only the two that a learned potential, PET-OMat, chose after relaxing each itself. No value here is the potential's.", "References were sought only in the crystal's primitive cell. An antipolar order that needs a larger cell wasn't tried, and could lie far lower, even below the crystal.", "Where a cation has a lone pair, as Pb, Bi and Sn can, r²SCAN can greatly overstate the polar distortion, as it did in PbTiO₃ and Sn₂P₂S₆.", "The values leave out spin–orbit coupling.", "The remaining notes are on the crystal's structure and ground state.", "Without spin–orbit coupling, the gap in r²SCAN+rVV10 of a compound of Pb, Bi or Po can be far wider than the real one, as it is in PbTe and Bi₂Te₃.", "With spin–orbit coupling a gap in r²SCAN+rVV10 is usually too narrow, so it needn't be nearer the real one than the gap without."], "caution": "Some of these results are doubtful; see the notes after them.", "structure": {"cell": {"a": 5.979, "b": 6.267, "c": 9.124, "beta": 107.63}, "sites": [["Bi", "2a", 0.1919, 0, 0.355], ["Sn", "2a", 0.2301, 0.0724, 0.9426], ["B", "2a", 0.3468, 0.4963, 0.3032], ["S", "2a", 0.0651, 0.4929, 0.3398], ["S", "2a", 0.0967, 0.4801, 0.9218], ["S", "2a", 0.4931, 0.251, 0.2826], ["S", "2a", 0.5035, 0.7403, 0.2988]], "relaxed_in": "r²SCAN+rVV10", "starting_structure": "a guess, made by putting other elements into another crystal's structure, and relaxing or resizing it with learned potentials"}, "values": {"spontaneous_polarisation_μC_per_cm2": 20.9, "switching_barrier_upper_bound_meV_per_atom": 15.2, "polar_well_depth_upper_bound_meV_per_atom": 15.2, "ideal_switching_field_upper_bound_MV_per_cm": 7.9, "its_components_along_the_axes_μC_per_cm2": {"b": 20.9}, "quanta_between_branches_μC_per_cm2": {"b": 30.8}, "shifts_along_the_polarisation_Å": {"Bi": 0.06, "Sn": 0.51, "B": 0.03, "S1": 0.01, "S2": -0.07, "S3": 0.04, "S4": 0.02}, "reference_band_gap_eV": 1.75, "reference_energy_above_the_crystal_meV_per_atom": 15.2, "reference_structure": {"space_group": "P2_1/m", "cell": {"a": 5.99, "b": 6.201, "c": 9.129, "beta": 107.97}, "sites": [["Bi", "2e", 0.1892, 0.25, 0.3531], ["Sn", "2e", 0.222, 0.25, 0.9451], ["B", "2e", 0.6505, 0.25, 0.6973], ["S", "2e", 0.8944, 0.25, 0.0773], ["S", "2e", 0.9312, 0.25, 0.6587], ["S", "4f", 0.4988, 0.5032, 0.2894]]}}, "ground_state": {"method": "r²SCAN+rVV10", "program": "dft", "energy_above_hull_meV_per_atom": 0, "magnetic_order": "none"}, "notes_on_the_results": {"notes": ["The path has a gap at every point that was calculated.", "The search went on to far references, which take a large shear, or a shift of over 1.2 Å for some atom or 0.56 Å as a root mean square. Their paths' values are printed only for comparison, since a real crystal may well not switch by so long a route.", "A far one, in space group P2_12_12, lies 243 meV per atom above the crystal. Its unrelaxed path's barrier is 305 meV per atom, and it carries 40.8 μC/cm².", "A far one, in space group Cmcm, lies 305 meV per atom above the crystal. It gives no polarisation, since it has no gap, or one under 0.15 eV, in r²SCAN+rVV10 (whose gaps are usually too narrow)."]}, "run_times": {"this_property": ["r²SCAN+rVV10 relaxation, 9 runs (14 atoms): from 9 s (96 k-points, 2 steps) to 29 s (256 k-points, 6 steps) on 16 vCPUs (AMD EPYC), summing to 3.0 min.", "r²SCAN+rVV10 single point with band energies, 4 runs (14 atoms): from 8 s (30 k-points, bands at 55 k-points) to 13 s (24 k-points, bands at 53 k-points) on 16 vCPUs (AMD EPYC), summing to 39 s.", "r²SCAN+rVV10 single point with band energies, 2 runs (14 atoms, 24 k-points): 17 s (bands at 8 k-points) and 28 s (bands at 20 k-points) on 4 vCPUs (AMD EPYC).", "r²SCAN+rVV10 single point with Berry-phase polarisation, 15 runs (14 atoms, 144 k-points): 39 to 66 s each on 16 vCPUs, summing to 12 min.", "The learned potential PET-OMat, screening of polarisation-switching paths (14 atoms, 5 paths): 52 s on 4 vCPUs (AMD EPYC).", "Together these used 4.4 vCPU-hours."]}}